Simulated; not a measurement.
{"formula": "K3AgHf3S8", "space_group": "R-3m", "property": "relaxed structure and formation energy", "method": {"name": "r²SCAN", "program": "dft", "known_error": "On compounds other than oxides and halides in our tests, it missed measured formation enthalpies by 0.06 eV per atom and volumes by 1.6% on average. Its competing phases and elements may have used any of our builds. Put on one zero, their energies agreed within 0.13 meV per atom in nine of ten, but about one magnetic run in fifty ended in another state."}, "notes": ["A learned potential took the relaxation's first steps, and DFT finished it. No distortion of lower symmetry was looked for, except any that an order of spins or orbitals brings, so the crystal may be unstable against one.", "The values with spin–orbit coupling rest on a further run, with no atom moved. All the others leave it out.", "The hull is built from a list of measured and predicted phases of these elements, in the same method. Most of those were relaxed by a learned potential and then loosely by DFT, which in a few left the potential's cell as it was.", "In our tests the cohesive energies of 22 transition metals missed by 0.4 eV per atom on average, and a compound carries its elements' errors in proportion.", "A label such as S1 counts that element's sites, in the structure's order.", "The formation energy is relative to bcc K, fcc Ag, hcp Hf and orthorhombic S₈.", "Our list of phases has no other structure of this formula, so none was compared.", "r²SCAN puts Cu's and Ag's filled d levels too high, so such a compound's gap is typically 0.6 to 1.1 eV too narrow, and can close."], "caution": "Some of these results are doubtful; see the notes after them.", "structure": {"cell": {"a": 7.58, "c": 21.935}, "sites": [["K", "9d", 0.5, 0, 0.5], ["Ag", "3a", 0, 0, 0], ["Hf", "9e", 0.5, 0, 0], ["S", "6c", 0, 0, 0.2676], ["S", "18h", 0.1544, 0.8456, 0.6022]], "relaxed_in": "r²SCAN", "before_relaxation": {"source": "a calculated one from the Alexandria database", "space_group": "R-3m", "cell": {"a": 7.605, "c": 22.088}, "sites": [["K", "9d", 0.5, 0, 0.5], ["Ag", "3a", 0, 0, 0], ["Hf", "9e", 0.5, 0, 0], ["S", "6c", 0, 0, 0.2678], ["S", "18h", 0.1538, 0.8462, 0.6025]]}}, "values": {"formation_energy_eV_per_atom": -1.553, "energy_above_hull_meV_per_atom": 67, "cohesive_energy_eV_per_atom": 4.76, "band_gap_eV": 0.39, "gap_is_direct": false, "least_direct_gap_eV": 0.45, "density_g_per_cm3": 4.64, "volume_Å3_per_atom": 24.25, "magnetic_order": "none", "formation_energy_with_spin_orbit_eV_per_atom": -1.55, "band_gap_with_spin_orbit_eV": 0.36, "least_direct_gap_with_spin_orbit_eV": 0.45, "dimensions_of_bonding": 3, "is_polar": false, "nearest_neighbours_Å": {"Hf–S": 2.54, "Ag–S": 2.74, "K–S": 3.11}, "neighbours": {"K": "6 S (2 at 3.11 and 4 at 3.19 Å) [KS₆ octahedron, angles 74 to 106°]", "Ag": "6 S at 2.74 Å [AgS₆ octahedron, angles 84 to 96°]", "Hf": "6 S (4 at 2.54 and 2 at 2.62 Å) [HfS₆ octahedron, angles 85 to 95°]", "S1": "3 Hf at 2.62 Å and 3 K at 3.11 Å", "S2": "2 Hf at 2.54 Å, 1 Ag at 2.74 Å and 2 K at 3.19 Å"}, "shortest_distances_of_other_pairs_Å": {"K–K": 3.79, "Ag–Hf": 3.79, "Hf–Hf": 3.79}, "lowest_mixture_of_other_formulas": [{"formula": "K2Hf3S7", "space_group": "P-1", "share_of_atoms": 0.64, "formation_energy_eV_per_atom": -1.81, "structure_is_from": "our own calculations"}, {"formula": "K2HfS3", "space_group": "P6_3/mcm", "share_of_atoms": 0.24, "formation_energy_eV_per_atom": -1.723, "structure_is_by_analogy": true}, {"formula": "KAg5S3", "space_group": "P-62c", "share_of_atoms": 0.12, "formation_energy_eV_per_atom": -0.406, "structure_is_from": "the Materials Project"}], "energy_above_that_mixture_meV_per_atom": 67}, "notes_on_the_results": {"notes": ["With a gap as narrow as this crystal's, r²SCAN can put the wrong valley lowest, as it does in Ge.", "Through its 6 S, Ag shares edges with 6 Hf. Through its 6 S, Hf shares edges with 2 Ag and 4 Hf. That count leaves out K.", "No moments survive from a start with parallel spins.", "The band gap is indirect, from the zone-boundary point k = (0, 0.5, 1) to Γ. The least direct gap lies at the zone-boundary point k = (0, 0.5, 1). Here k is in the reciprocal axes of the conventional cell."]}, "run_times": {"relaxation_and_ground_state": ["The learned potential PET-MAD, first guess at the structure, which DFT may not use (15 atoms): 15 s on 4 vCPUs (AMD EPYC).", "r²SCAN single point, 6 runs (15 atoms): from 9 s (3×3×3 k-mesh, spin-polarised) to 24 s (50 k-points, spin-polarised, light settings) on 4 vCPUs, summing to 1.7 min.", "r²SCAN relaxation (15 atoms, 4×4×4 k-mesh, 5 steps): 7 s on 16 vCPUs (Intel Xeon).", "r²SCAN single point with band energies (15 atoms, 4×4×4 k-mesh, bands at 61 k-points): 11 s on 16 vCPUs (Intel Xeon).", "r²SCAN single point with band energies, 2 runs (15 atoms, 4×4×4 k-mesh): 25 s (bands at 11 k-points) and 27 s (bands at 20 k-points) on 4 vCPUs (Intel Xeon).", "r²SCAN+SOC single point with band energies (15 atoms, 50 k-points, bands at 8 k-points): 18 s on 16 vCPUs (Intel Xeon).", "Together these used 21 vCPU-minutes."]}}